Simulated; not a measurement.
{"formula": "Mg3ZnO4", "space_group": "Cmmm", "property": "surface energy and band edges", "of": {"face": "(2 4 1)", "termination": "Mg3ZnO4, with Mg3ZnO4 at 1.49 Å beneath it as cut"}, "method": {"name": "r²SCAN on a slab, with HSE06 for the band edges that are marked so", "program": "dft", "known_error": "In our tests on ten faces, ionisation energies were on average 0.4 eV off in HSE06 and 0.8 in r²SCAN, and up to 1.1 and 1.7 too low (MgO), and seven faces' affinities 0.3 and 0.4 eV off on average, and up to 0.9 and 1.2; the surface energy is untested."}, "notes": ["The band edges are the crystal's own, and leave out the face's states in the gap.", "The cut breaks 23.8 Mg–O (2.09 to 2.11 Å) and 7.9 Zn–O (2.13 Å) bonds per nm², for the two new faces together.", "The slab is bare and stoichiometric. A learned potential (PET-OMat) chose its cut and starting positions, from which r²SCAN relaxed it, with its middle held. A reconstruction may have been missed.", "The remaining notes are on the crystal's structure and ground state.", "The gap in r²SCAN is typically 20 to 30% too narrow, by our tests."], "structure": {"cell": {"a": 5.965, "b": 8.44, "c": 2.987}, "sites": [["Mg", "2a", 0, 0, 0], ["Mg", "4f", 0.25, 0.25, 0.5], ["Zn", "2b", 0.5, 0, 0], ["O", "4h", 0.2452, 0, 0.5], ["O", "4i", 0, 0.2473, 0]], "relaxed_in": "r²SCAN", "starting_structure": "a calculated one from the Alexandria database", "slab": {"atoms": 88, "thickness_A": 16.4, "surface_cell": {"a": 5.97, "b": 8.44, "gamma": 89.9}}}, "values": {"surface_energy_J_per_m2": 2.25, "ionisation_energy_eV": 5.65, "electron_affinity_eV": 1.43, "ionisation_energy_hse06_eV": 6.34, "electron_affinity_hse06_eV": 1.05, "gap_at_face_eV": 2.05, "filled_surface_states_above_valence_top_eV": 0.92, "empty_surface_states_below_conduction_bottom_eV": 1.25, "tensile_surface_stress_averaged_over_directions_N_per_m": 1.4, "outer_atoms_move_out_from_slab_middle_A": {"O": -0.05, "Mg": -0.14, "Zn": -0.12}}, "ground_state": {"method": "r²SCAN", "program": "dft", "energy_above_hull_meV_per_atom": 24, "magnetic_order": "none"}, "run_times": {"this_property": ["The learned potential PET-OMat, first guess at the structure, which DFT may not use (8 atoms): 14 s on 4 vCPUs (Intel Xeon).", "The learned potential PET-OMat, screening and relaxations of candidate slabs, 3 runs (at most 128 atoms): from 26 s (1 face) to 1.9 min (13 faces) on 16 vCPUs, summing to 3.0 min.", "r²SCAN single point, 8 runs: from 5 s (8 atoms, 168 k-points) to 34 s (40 atoms, 28 k-points, cell with vacuum) on 4 vCPUs (AMD EPYC), summing to 2.1 min.", "r²SCAN single point, 5 runs (cell with vacuum): from 14 s (40 atoms, 16 k-points) to 40 s (88 atoms, 12 k-points) on 16 vCPUs (AMD EPYC), summing to 1.8 min.", "r²SCAN relaxation in a fixed cell, 6 runs (cell with vacuum): from 6 s (24 atoms, 18 k-points, 4 steps) to 26 s (88 atoms, 6 k-points, 4 steps) on 16 vCPUs (AMD EPYC), summing to 93 s.", "r²SCAN single point with band energies, 3 runs (cell with vacuum): from 27 s (40 atoms, 28 k-points, bands at 43 k-points) to 76 s (88 atoms, 12 k-points, bands at 29 k-points) on 16 vCPUs (AMD EPYC), summing to 2.4 min.", "r²SCAN single point with band energies, 2 runs (8 atoms, bands at 1 k-point): 5 s (105 k-points) and 5 s (96 k-points) on 4 vCPUs (AMD EPYC).", "HSE06 single point with band energies (8 atoms, 105 k-points, bands at 4 k-points): 9 s on 16 vCPUs (AMD EPYC).", "HSE06 single point, 3 runs (cell with vacuum): from 60 s (24 atoms, 15 k-points) to 12 min (56 atoms, 6 k-points) on 16 vCPUs (AMD EPYC), summing to 16 min.", "Together these used 6.8 vCPU-hours.", "These runs were for 3 cuts of its faces together."]}}